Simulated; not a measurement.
{"formula": "ScNiSn", "space_group": "P-62m", "property": "phonon-limited electrical resistivity", "method": {"name": "An attempt at harmonic phonons and their coupling to the electrons by linear response in PBEsol, with spin–orbit coupling", "program": "dft", "known_error": "In our tests on 16 heavy metals it gave 0.6 to 1.3 times the measured resistivities, and typically 0.85 times."}, "notes": ["The second relaxation has no spin–orbit coupling.", "It's in PBEsol since we don't run r²SCAN's linear response with spin–orbit coupling."], "values": {"resistivity_300K_microohm_cm": null}, "structure": {"cell": {"a": 7.188, "c": 3.529}, "sites": [["Sc", "3f", 0.396, 0, 0], ["Ni", "1a", 0, 0, 0], ["Ni", "2d", "1/3", "2/3", 0.5], ["Sn", "3g", 0.7297, 0, 0.5]], "relaxed_in": "r²SCAN", "starting_structure": "a calculated one from the Materials Project"}, "ground_state": {"method": "r²SCAN", "program": "dft", "energy_above_hull_meV_per_atom": 0, "magnetic_order": "none"}, "notes_on_the_results": {"notes": ["No value is given. In PBEsol it has an imaginary harmonic phonon, of 7.8i meV at q = (0, 0, 0.5) in the reciprocal axes of the cell that is given. The crystal may distort, or be held by its atoms' own motion, or the functional may be wrong. In that phonon, Ni has 93% of the atoms' mean square displacement. That displacement is 93% along c. Of the mean square motion between Ni and its nearest neighbours (Sc and Sn), 14% is along the bonds and the rest across them. For the linear response, the crystal was first relaxed again in PBEsol, where its volume is 2.2% smaller."]}, "run_times": {"this_property": ["PBEsol single point, 2 runs (9 atoms): 7 s (112 k-points) and 16 s (686 k-points) on 4 vCPUs (Intel Xeon).", "PBEsol relaxation (9 atoms, 297 k-points, 6 steps): 22 s on 4 vCPUs (Intel Xeon).", "PBEsol+SOC DFPT electron–phonon coupling with its ground state, Boltzmann resistivity and Eliashberg equations, stopped early after an imaginary phonon (9 atoms, 128 k-points, 16-point q-mesh): 9.7 min on 60 vCPUs (Intel Xeon).", "Together these used 9.8 vCPU-hours."]}}